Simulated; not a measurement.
{"formula": "K3Ho3US8", "space_group": "R-3m", "property": "magnetic ground state among collinear orders", "method": {"name": "r²SCAN+rVV10", "program": "Our DFT code, and our DFT code for spin–orbit coupling", "known_error": "On compounds of Ce, Yb and the actinides in our tests, it told rightly whether a magnet has a net moment or is an antiferromagnet in 29 of 41, and gave moments to 30 of 43 that have no magnetic order. Its competing phases and elements may have used any of our builds. Put on one zero, their energies agreed within 0.13 meV per atom in nine of ten, but about one magnetic run in fifty ended in another state."}, "notes": ["The moments are spins alone, and a site's is that within a sphere whose radius is about 0.4 of its atom's shortest bond.", "The values with spin–orbit coupling rest on a further run, with no atom moved and the spins started along c. All the others leave it out. A small change in an actinide's spin doesn't show that the coupling matters little.", "Ho is calculated as trivalent, with its 4f electrons held in the core, so their moment and levels are left out. Its PAW file is pslibrary's, regenerated with an added f projector that was set by agreement with VASP.", "A partly filled 5f shell has several states in r²SCAN, and a calculation can end in one that is up to 0.1 eV per atom above the lowest, with another gap and another ranking of the magnetic orders.", "The moments on uranium are the spins alone, without the orbital moment, which opposes the spin and is usually as large or larger. The real moments on uranium, and their order, may be quite different, or they may vanish.", "The fillings of the 5f orbitals in these states weren't compared, so some of the difference between them may not be a coupling of the spins.", "r²SCAN puts the filled 5f levels of uranium too high and the empty ones too low, so the real gap may be much wider than r²SCAN's."], "caution": "Some of these results are doubtful; see the notes after them.", "values": {"magnetic_order_without_4f_moments": "antiferromagnetic", "kind_of_order_is_decided_in_this_method": true, "net_moment_without_4f_moments_μB_per_formula_unit": 0.0, "site_moments_without_4f_moments_μB": {"U": [1.9, -1.9]}, "with_spin_orbit": {"sizes_of_spin_moments_without_4f_moments_μB": {"U": 1.77}}, "without_it_on_the_same_k_points": {"sizes_of_spin_moments_without_4f_moments_μB": {"U": 1.9}}, "list_of_orders_from_another_structure_or_filling": [{"order": "the ground state's order (spins opposed in half of the U–U pairs at 7.97 Å and none at 8.66 Å)", "energy_meV_per_magnetic_atom": -80}, {"order": "spins opposed in all of the U–U pairs at 7.97 Å and none at 8.66 Å", "energy_meV_per_magnetic_atom": -19.8}, {"order": "spins opposed in none of the U–U pairs at 7.97 Å and all at 8.66 Å", "energy_meV_per_magnetic_atom": 0.0}, {"order": "parallel spins", "energy_meV_per_magnetic_atom": 0}]}, "structure": {"cell": {"a": 7.978, "c": 22.009}, "sites": [["K", "9d", 0.5, 0, 0.5], ["Ho", "9e", 0.5, 0, 0], ["U", "3a", 0, 0, 0], ["S", "6c", 0, 0, 0.2662], ["S", "18h", 0.1661, 0.8339, 0.0664]], "relaxed_in": "r²SCAN+rVV10", "starting_structure": "a calculated one from the Alexandria database"}, "ground_state": {"method": "r²SCAN+rVV10", "program": "Our DFT code, and our DFT code for spin–orbit coupling", "energy_above_hull_meV_per_atom": 16}, "notes_on_the_results": {"notes": ["The earlier builds can't add it with PAW files that hold 4f electrons in the core. The runs started from the ground state's moments, but not from its filling of the f orbitals, and may have ended in another. The two runs' gaps are 0.89 eV with the coupling and 0.99 eV without it, and the gap that is given adds that change to the ground state's own. The run with the coupling was started afresh, and also from the state without it. The starts ended within 0.1 meV per atom of each other, and the first is given. The spins' common axis was held where it started, and another may be lower in energy.", "By their coarse meshes of k-points, the list's energies can be several meV off.", "The runs in the list of orders had another structure, spin state or filling of the orbitals than the ground state, so their energies don't measure the coupling of its spins.", "Spins are opposed in 2/3 of the U–U pairs at 7.98 Å and in 1/3 at 8.66 Å. The spins form alternating (101) layers, 6.6 Å apart. With its spins parallel, the net moment is 2.00 μB per formula unit, which counts the spin outside the spheres too.", "This is the lowest state found from 12 collinear starts. The list's distances and energies, per U, are from rougher runs with fewer k-points, on one structure close to the final one. With the two compared states relaxed and with the full k-points, this state lies 25 meV per U below parallel spins. The list leaves out further states, from +38 up.", "Parallel spins gain 103 meV per U on leaving the crystal's symmetry, under which the electrons share a degenerate level's orbitals equally. That comes from filling some of those orbitals rather than others, together with the distortion, and mostly from the filling if the atoms hardly move. The comparison of the orders allows for it.", "Spin–orbit coupling, which the search of orders leaves out, splits an f shell's levels by itself, so the real crystal may gain nothing by distorting.", "A distortion to a lower symmetry strains the crystal by up to 0.2%, which is averaged out in the structure that is given."]}}